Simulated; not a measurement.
{"formula": "Pd8AgBi2", "space_group": "C2/m", "property": "relaxed structure and formation energy", "method": {"name": "r²SCAN", "program": "dft", "known_error": "On alloys and other crystals with few anions or none in our tests, it missed measured formation enthalpies by 0.05 eV per atom and volumes by 1.5% on average. Its competing phases and elements may have used any of our builds. Put on one zero, their energies agreed within 0.13 meV per atom in nine of ten, but about one magnetic run in fifty ended in another state."}, "notes": ["A learned potential took the relaxation's first steps, and DFT finished it. No distortion of lower symmetry was looked for, except any that an order of spins or orbitals brings, so the crystal may be unstable against one.", "The values with spin–orbit coupling rest on a further run, with no atom moved. All the others leave it out. In our tests on four compounds of Pb, formation energies lay 0.12 eV per atom below measured enthalpies on average without the coupling, and 0.03 below with it.", "The hull is built from a list of measured and predicted phases of these elements, in the same method. Most of those were relaxed by a learned potential and then loosely by DFT, which in a few left the potential's cell as it was.", "In our tests the cohesive energies of 22 transition metals missed by 0.4 eV per atom on average, and a compound carries its elements' errors in proportion.", "Without spin–orbit coupling, which lowers free atoms of Tl, Pb, Bi and Po, the cohesive energy is too high.", "The states at the Fermi level are averaged over about 0.1 eV.", "A label such as Pd1 counts that element's sites, in the structure's order.", "The formation energy is relative to fcc Pd (ferromagnetic in r²SCAN, unlike the real metal; the moments lower that metal by about 10 meV per Pd atom), fcc Ag and rhombohedral Bi.", "Our list of phases has no other structure of this formula, so none was compared."], "structure": {"cell": {"a": 14.713, "b": 4.139, "c": 6.562, "beta": 109.99}, "sites": [["Pd", "4i", 0.0857, 0, 0.4529], ["Pd", "4i", 0.172, 0, 0.9138], ["Pd", "4i", 0.3596, 0, 0.808], ["Pd", "4i", 0.4637, 0, 0.2684], ["Ag", "2a", 0, 0, 0], ["Bi", "4i", 0.2892, 0, 0.3336]], "relaxed_in": "r²SCAN", "before_relaxation": {"source": "a calculated one from the Alexandria database", "space_group": "C2/m", "cell": {"a": 14.747, "b": 4.196, "c": 6.605, "beta": 109.35}, "sites": [["Pd", "4i", 0.0867, 0, 0.4523], ["Pd", "4i", 0.173, 0, 0.9117], ["Pd", "4i", 0.3606, 0, 0.8125], ["Pd", "4i", 0.4632, 0, 0.2713], ["Ag", "2a", 0, 0, 0], ["Bi", "4i", 0.2864, 0, 0.3343]]}}, "values": {"formation_energy_eV_per_atom": -0.163, "energy_above_hull_meV_per_atom": 38, "cohesive_energy_eV_per_atom": 3.82, "band_gap_eV": 0.0, "states_at_fermi_level_per_eV_per_atom": 0.39, "unenhanced_sommerfeld_coefficient_mJ_per_K2_per_mol_of_atoms": 0.92, "density_g_per_cm3": 12.18, "volume_Å3_per_atom": 17.07, "magnetic_order": "none", "formation_energy_with_spin_orbit_eV_per_atom": -0.126, "band_gap_with_spin_orbit_eV": 0.0, "states_at_fermi_level_with_spin_orbit_per_eV_per_atom": 0.39, "dimensions_of_bonding": 3, "is_polar": false, "nearest_neighbours_Å": {"Pd–Bi": 2.7, "Pd–Pd": 2.74, "Pd–Ag": 2.78}, "neighbours": {"Pd1": "8 Pd at 2.74 to 3.01 Å, 1 Ag at 2.80 Å and 3 Bi (2 at 2.81 and 1 at 3.34 Å)", "Pd2": "3 Bi (1 at 2.70 and 2 at 2.81 Å), 1 Ag at 2.78 Å and 8 Pd at 2.84 to 3.07 Å [cuboctahedron]", "Pd3": "7 Pd at 2.81 to 3.07 Å, 2 Ag at 2.89 Å and 3 Bi (2 at 2.92 and 1 at 2.93 Å) [cuboctahedron]", "Pd4": "9 Pd at 2.74 to 3.01 Å, 1 Bi at 2.74 Å and 2 Ag at 2.88 Å [cuboctahedron]", "Ag": "12 Pd at 2.78 to 2.89 Å [cuboctahedron]", "Bi": "10 Pd (9 at 2.70 to 2.93 and 1 at 3.34 Å)"}, "shortest_distances_of_other_pairs_Å": {"Bi–Bi": 3.48}, "lowest_mixture_of_other_formulas": [{"formula": "Pd3Bi", "space_group": "Pmma", "share_of_atoms": 0.364, "formation_energy_eV_per_atom": -0.239, "structure_is_from": "the Materials Project"}, {"formula": "Pd5Ag2Bi", "space_group": "I4/mmm", "share_of_atoms": 0.364, "formation_energy_eV_per_atom": -0.169, "structure_is_from": "Alexandria"}, {"formula": "Pd5Bi", "space_group": "C2/m", "share_of_atoms": 0.273, "formation_energy_eV_per_atom": -0.195, "structure_is_from": "Alexandria"}], "energy_above_that_mixture_meV_per_atom": 38}, "notes_on_the_results": {"notes": ["No lower state came from starting with parallel spins."]}, "run_times": {"relaxation_and_ground_state": ["The learned potential PET-MAD, first guess at the structure, which DFT may not use (11 atoms): 13 s on 4 vCPUs (AMD EPYC).", "r²SCAN single point, 2 runs (11 atoms): 14 s (60 k-points, spin-polarised) and 25 s (200 k-points, light settings) on 4 vCPUs.", "r²SCAN single point, 3 runs (11 atoms): from 7 s (200 k-points, spin-polarised, light settings) to 24 s (450 k-points) on 16 vCPUs, summing to 45 s.", "r²SCAN relaxation, 2 runs (11 atoms): 13 s (192 k-points, 6 steps) and 42 s (450 k-points, 5 steps) on 16 vCPUs (Intel Xeon).", "r²SCAN single point with band energies (11 atoms, 240 k-points, bands at 366 k-points): 36 s on 16 vCPUs (Intel Xeon).", "r²SCAN single point with density of states (11 atoms, 135 k-points, 1,080-point k-mesh for the density of states): 24 s on 16 vCPUs (Intel Xeon).", "r²SCAN+SOC single point with density of states (11 atoms, 135 k-points, 1,080-point k-mesh for the density of states): 86 s on 16 vCPUs (Intel Xeon).", "Together these used 69 vCPU-minutes."]}}